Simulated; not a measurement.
{"material": "amorphous Hf₈₈Y₁₂ oxide", "nominal_atomic_percent": {"Hf": 29.93, "O": 65.99, "Y": 4.08}, "how_its_cells_were_made": "The learned potential PET-MAD-S 1.6 cooled 6 melts of about 100 atoms (starting temperature 4300 to 4500 K) at 95 to 280 K/ps, with its pressure corrected to DFT's, to 45% of their starting temperature, and then to 300 K in a few ps. VASP, in r²SCAN+rVV10 without spin, then relaxed each glass's atoms and volume at 0 K. Springs kept the hot anions from pairing. So fast a quench leaves more disorder than a real glass has, and the composition may really crystallise or unmix.", "cell": "Number 4 of 6. One cell's values scatter about the glass's.", "atoms_in_the_cell": {"Hf": 30, "O": 66, "Y": 4}, "structure": {"method": "A learned potential's quench, last relaxed in r²SCAN+rVV10 by our DFT code.", "cubic_cell_side_angstrom": 10.904, "positions_angstrom": {"Hf": [[0.57, 1.02, 9.85], [8.78, 7.63, 2.41], [5.26, 10.56, 3.37], [3.51, 1.87, 9.06], [9.5, 4.73, 3.67], [2.77, 5.68, 6.93], [10.54, 10.39, 2.78], [1.45, 6.88, 2.2], [2.3, 10.41, 1.32], [10.5, 0.22, 6.39], [4.67, 10.0, 10.17], [9.84, 6.0, 7.23], [6.61, 4.75, 2.58], [9.03, 2.6, 0.48], [7.85, 5.97, 10.05], [4.27, 7.41, 4.68], [3.46, 4.63, 3.22], [0.31, 7.68, 5.04], [0.8, 2.81, 2.46], [6.07, 3.89, 7.23], [3.36, 1.94, 5.59], [2.51, 7.41, 10.02], [7.53, 0.23, 8.72], [8.98, 3.16, 8.22], [5.45, 7.83, 7.74], [5.59, 2.04, 0.85], [4.5, 4.86, 9.72], [7.77, 10.35, 1.04], [0.41, 3.25, 6.0], [5.04, 7.44, 1.41]], "O": [[3.88, 0.4, 4.48], [9.68, 2.09, 6.59], [9.15, 0.9, 2.01], [0.42, 10.78, 8.19], [10.49, 5.07, 5.34], [3.38, 8.78, 0.56], [6.92, 7.23, 8.82], [1.24, 8.39, 8.92], [4.2, 0.41, 1.53], [7.15, 2.22, 7.92], [9.8, 8.73, 3.87], [7.29, 9.0, 2.8], [4.48, 8.7, 3.12], [6.56, 6.09, 0.97], [0.93, 7.2, 0.33], [8.91, 7.03, 0.53], [6.69, 10.9, 4.76], [5.98, 8.06, 5.77], [2.14, 7.25, 4.14], [10.54, 6.53, 3.08], [9.83, 3.87, 1.91], [5.24, 1.01, 9.92], [6.0, 9.24, 0.56], [2.75, 0.17, 10.15], [1.25, 0.78, 2.6], [5.14, 2.96, 5.74], [2.67, 5.67, 8.98], [4.96, 3.52, 2.47], [10.52, 2.86, 4.08], [0.96, 6.62, 6.74], [4.55, 6.77, 10.42], [9.37, 7.52, 6.05], [2.55, 2.93, 3.86], [7.98, 6.09, 3.39], [6.02, 9.84, 8.5], [2.28, 3.8, 6.44], [9.49, 9.32, 1.4], [4.92, 5.8, 7.53], [3.72, 5.46, 5.06], [8.6, 10.45, 7.13], [6.56, 0.85, 2.31], [9.52, 6.72, 9.0], [0.76, 9.45, 5.8], [8.07, 4.75, 7.2], [8.44, 9.91, 10.04], [7.42, 1.21, 10.85], [1.66, 2.44, 9.1], [9.61, 0.14, 4.53], [9.51, 1.6, 9.47], [3.32, 6.27, 1.73], [3.47, 0.79, 7.36], [7.19, 3.35, 1.21], [0.55, 10.4, 0.3], [3.46, 7.77, 6.51], [0.23, 2.25, 0.58], [3.84, 8.7, 8.84], [6.4, 4.57, 9.39], [5.25, 6.18, 3.23], [7.74, 3.69, 3.97], [1.55, 4.72, 2.42], [1.24, 1.38, 5.88], [4.12, 3.21, 10.82], [4.34, 3.46, 8.2], [10.67, 4.17, 7.75], [8.89, 4.12, 10.04], [1.25, 9.03, 2.45]], "Y": [[8.03, 1.54, 3.95], [10.25, 8.49, 10.2], [7.94, 9.18, 5.29], [2.27, 9.65, 7.46]]}}, "density": {"method": "The volume that VASP's r²SCAN+rVV10 gave after the learned potential's quench.", "known_error": "It was 4% from the measured density (root mean square) in 45 oxide glasses and dense films.", "g_per_cm3": 8.67}, "thermal_conductivity": {"method": "Calculated by the harmonic theory of Allen and Feldman, in r²SCAN+rVV10 without spin, by our plane-wave PAW DFT code. That relaxed the cell's atoms again at its volume, to 0.003 eV/Å, and found its force constants by perturbation theory, at 500 eV and Γ. They were interpolated to 4×4×4 wavevectors, with the long-ranged forces of the Born charges. A mode's diffusivity sums its couplings to the others by the heat flux, and we gave that sum's delta function a Gaussian's standard deviation of 1.1 meV, which is four spacings of the lower half of the modes. The modes have Bose–Einstein statistics, and the structure is frozen at every temperature. Anharmonicity, the long free paths of sound waves, any electrons' heat and a film's interfaces are left out.", "known_error": "It usually reads low, and it failed its check on films. For about 55 bulk oxide glasses at room temperature, it gave a median 0.8 of the measured value, and 0.65 to 1.1 for eight in ten. About a quarter of those were measured as diffusivities, which we multiplied by our own heat capacities. For 19 oxide and nitride films the median was 0.8 too, but that range was 0.5 to 1.6, and it predicted the changes between one laboratory's films no better than assuming none. In–Zn and In–Ga–Zn oxides read 0.45 to 0.75, and no oxide of Hf or Zr could be checked. Other temperatures are nearly unchecked, and the cold values can be much lower still, as Si₃N₄'s was at 100 K.", "at_300_k_w_per_m_k": 0.814, "along_x_y_and_z_at_300_k_w_per_m_k": [0.858, 0.818, 0.766], "by_temperature_w_per_m_k": {"100 K": 0.406, "150 K": 0.555, "200 K": 0.67, "250 K": 0.754, "300 K": 0.814, "400 K": 0.889, "500 K": 0.93, "600 K": 0.955}}, "dielectric_response": {"method": "Perturbation theory in r²SCAN+rVV10 by our DFT code, on a shifted 2×2×2 mesh, with the ions' part from the harmonic modes at Γ. One soft mode can dominate that part in a cell.", "known_error": "These weren't themselves checked against measurements. In 356 oxide cells both constants were a median 2% above those of a method in VASP, whose static constant erred by about 25% against measured oxides. That one was 1.6 to 1.8 times too high for five of nine films with much La or Zr, and only 0.4 to 0.6 of the four highest measured constants, those of Nb₂O₅, SrTa₂O₆, LaLuO₃ and a bismuth borate.", "electronic_dielectric_constant": 4.17, "static_dielectric_constant": 17.8, "mean_born_charges_e": {"Hf": 4.89, "O": -2.47, "Y": 4.0}}, "notes_on_the_results": {"remarks": ["1 of the 6 melts showed Bragg peaks at first, and ended amorphous only when cooled again, faster."]}, "run_times": ["r²SCAN+rVV10 relaxation, perturbation theory with a field and Allen–Feldman sums in our DFT code (100 atoms): 906 s on 16 vCPUs (AMD EPYC)."]}